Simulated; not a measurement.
{"formula": "Ga2AlTe3", "space_group": "C2/m", "property": "effective masses", "method": {"name": "r²SCAN+rVV10 without spin–orbit coupling or phonons, as the bare bands' conductivity masses, averaged over each edge's carriers at 300 K", "program": "The DFT code and BoltzTraP2 26.3.1", "known_error": "In our tests against HSE06 with spin–orbit coupling, r²SCAN's mean masses were 8% off for the electrons of 12 semiconductors and 13% off for the holes of nine, which were mostly too light."}, "notes": ["A carrier's mass is the harmonic mean over directions.", "The distance to the next band is the least at one k-point, among the states within 0.1 eV of the edge.", "Spin–orbit coupling on its heavy atoms can change the masses markedly.", "Coordinates of k are in the reciprocal axes of the conventional cell.", "The remaining notes are on the crystal's structure and ground state.", "The gap in r²SCAN+rVV10 is typically 20 to 30% too narrow, by our tests."], "structure": {"cell": {"a": 17.776, "b": 4.091, "c": 10.638, "beta": 106.62}, "sites": [["Ga", "4i", 0.0625, 0, 0.0847], ["Ga", "4i", 0.3576, 0, 0.5861], ["Al", "4i", 0.2568, 0, 0.7044], ["Te", "4i", 0.0433, 0, 0.3246], ["Te", "4i", 0.342, 0, 0.3282], ["Te", "4i", 0.3471, 0, 0.9498]], "relaxed_in": "r²SCAN+rVV10", "starting_structure": "a calculated one, made by putting other elements into a structure from the Materials Project or the Crystallography Open Database and relaxing it with the learned potential PET-OMat"}, "values": {"electron_mass_mₑ": 0.32, "electron_masses_by_direction_mₑ": {"along b": 0.21, "at 26° from [101]": 0.4, "at 3° from [10−1]": 0.52}, "electron_mass_within_layers_mₑ": 0.27, "electron_density_of_states_mass_mₑ": 0.52, "effective_density_of_conduction_states_at_300_K_per_cm3": 9.4e+18, "conduction_bottom_at": "near k = (0.67, 0, 0.23)", "distance_to_the_next_conduction_band_eV": 0.08, "hole_mass_mₑ": 0.86, "hole_masses_by_direction_mₑ": {"at 5° from a": 0.4, "along b": 1.3, "at 5° from the normal to the ab plane": 4.8}, "hole_mass_within_layers_mₑ": 1.1, "hole_density_of_states_mass_mₑ": 2.2, "effective_density_of_valence_states_at_300_K_per_cm3": 7.9e+19, "valence_top_at": "zone-boundary point k = (1, 0, −0.5)", "distance_to_the_next_valence_band_eV": 0.14}, "ground_state": {"method": "r²SCAN+rVV10", "program": "dft", "energy_above_hull_meV_per_atom": 0, "magnetic_order": "none"}, "run_times": {"this_property": ["r²SCAN+rVV10 single point with band energies, 6 runs (12 atoms, 36 k-points): from 10 s (bands at 43 k-points) to 24 s (bands at 277 k-points) on 16 vCPUs (AMD EPYC), summing to 1.8 min.", "r²SCAN+rVV10 single point with band energies (12 atoms, 36 k-points, bands at 1 k-point): 9 s on 4 vCPUs (AMD EPYC).", "BoltzTraP2, band interpolation and Boltzmann transport (12 atoms, 6 bands, 803 irreducible k-points): 31 s on 4 vCPUs (AMD EPYC).", "Together these used 32 vCPU-minutes."]}}